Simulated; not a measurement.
{"formula": "RbTl2BiF6", "space_group": "P2_1/c", "property": "relaxed structure and formation energy", "method": {"name": "r²SCAN", "program": "dft", "known_error": "On oxides and halides in our tests, it missed measured formation enthalpies by 0.07 eV per atom and volumes by 1% on average. Its competing phases and elements may have used any of our builds. Put on one zero, their energies agreed within 0.13 meV per atom in nine of ten, but about one magnetic run in fifty ended in another state."}, "notes": ["A learned potential took the relaxation's first steps, and DFT finished it. No distortion of lower symmetry was looked for, except any that an order of spins or orbitals brings, so the crystal may be unstable against one.", "The values with spin–orbit coupling rest on a further run, with no atom moved. All the others leave it out. In our tests on four compounds of Pb, formation energies lay 0.12 eV per atom below measured enthalpies on average without the coupling, and 0.03 below with it.", "The hull is built from a list of measured and predicted phases of these elements, in the same method. Most of those were relaxed by a learned potential and then loosely by DFT, which in a few left the potential's cell as it was.", "Without spin–orbit coupling, which lowers free atoms of Tl, Pb, Bi and Po, the cohesive energy is too high.", "A label such as F1 counts that element's sites, in the structure's order.", "The formation energy is relative to bcc Rb, hcp Tl, rhombohedral Bi and F₂ molecules.", "Our list of phases has no other structure of this formula, so none was compared.", "Without spin–orbit coupling, the gap in r²SCAN of a compound of Pb, Bi or Po can be far wider than the real one, as it is in PbTe and Bi₂Te₃.", "With spin–orbit coupling a gap in r²SCAN is usually too narrow, so it needn't be nearer the real one than the gap without."], "values": {"formation_energy_eV_per_atom": -2.372, "energy_above_hull_meV_per_atom": 45, "cohesive_energy_eV_per_atom": 3.62, "band_gap_eV": 4.41, "gap_is_direct": false, "least_direct_gap_eV": 4.45, "density_g_per_cm3": 6.35, "volume_Å3_per_atom": 21.36, "magnetic_order": "none", "formation_energy_with_spin_orbit_eV_per_atom": -2.275, "band_gap_with_spin_orbit_eV": 4.01, "least_direct_gap_with_spin_orbit_eV": 4.01, "dimensions_of_bonding": 3, "is_polar": false, "nearest_neighbours_Å": {"Bi–F": 2.27, "Tl–F": 2.68, "Rb–F": 2.76}, "neighbours": {"Rb": "6 F (2 at 2.76, 2 at 2.79 and 2 at 2.84 Å) [RbF₆ octahedron, angles 78 to 102°]", "Tl": "6 F at 2.68 to 2.95 Å", "Bi": "6 F (2 at 2.27 and 4 at 2.28 Å) [BiF₆ octahedron, angles 86 to 94°]", "F1": "1 Bi at 2.28 Å, 2 Tl at 2.69 and 2.87 Å and 1 Rb at 2.76 Å", "F2": "1 Bi at 2.27 Å, 2 Tl at 2.80 and 2.95 Å and 1 Rb at 2.84 Å", "F3": "1 Bi at 2.28 Å, 2 Tl at 2.68 and 2.83 Å and 1 Rb at 2.79 Å"}, "shortest_distances_of_other_pairs_Å": {"Tl–Bi": 3.89, "Rb–Tl": 3.9}, "lowest_mixture_of_other_formulas": [{"formula": "RbBiF4", "space_group": "Pnma", "share_of_atoms": 0.6, "formation_energy_eV_per_atom": -2.774, "structure_is_by_analogy": true}, {"formula": "TlF", "space_group": "Pbcm", "share_of_atoms": 0.4, "formation_energy_eV_per_atom": -1.882, "structure_is_from": "the Materials Project"}], "energy_above_that_mixture_meV_per_atom": 45}, "structure": {"cell": {"a": 6.417, "b": 7.07, "c": 11.27, "beta": 123.32}, "sites": [["Rb", "2a", 0, 0, 0], ["Tl", "4e", 0.2224, 0.0461, 0.736], ["Bi", "2d", 0.5, 0, 0.5], ["F", "4e", 0.1637, 0.152, 0.4734], ["F", "4e", 0.2507, 0.7408, 0.4152], ["F", "4e", 0.3955, 0.0759, 0.2774]], "relaxed_in": "r²SCAN", "before_relaxation": {"source": "a calculated one from the Alexandria database", "space_group": "P2_1/c", "cell": {"a": 6.647, "b": 7.022, "c": 11.617, "beta": 124.01}, "sites": [["Rb", "2a", 0, 0, 0], ["Tl", "4e", 0.2345, 0.0398, 0.7449], ["Bi", "2d", 0.5, 0, 0.5], ["F", "4e", 0.1601, 0.1594, 0.4521], ["F", "4e", 0.2763, 0.7245, 0.4269], ["F", "4e", 0.4007, 0.0611, 0.2794]]}}, "notes_on_the_results": {"notes": ["Through its 6 F, Tl shares edges with 1 Tl and 2 Bi, and corners with 4 Tl (Tl–F–Tl 108 to 126°) and 2 Bi. Through its 6 F, Bi shares edges with 4 Tl, and corners with 4 Tl. That count leaves out Rb.", "No moments survive from a start with parallel spins.", "The band gap is indirect, from Γ to a point near k = (0.19, 0.22, −0.21). At their nearest, the two edges' k-points lie 0.27 Å⁻¹ apart. The least direct gap lies at a point near k = (0, 0.08, 0). Here k is in the reciprocal axes of the conventional cell."]}, "run_times": {"relaxation_and_ground_state": ["The learned potential PET-MAD, first guess at the structure, which DFT may not use (20 atoms): 13 s on 4 vCPUs (AMD EPYC).", "r²SCAN single point, 2 runs (20 atoms): 9 s (18 k-points) and 19 s (24 k-points, spin-polarised) on 4 vCPUs.", "r²SCAN single point (20 atoms, 96 k-points): 12 s on 16 vCPUs (Intel Xeon).", "r²SCAN relaxation (20 atoms, 24 k-points, 7 steps): 7 s on 16 vCPUs (AMD EPYC).", "r²SCAN single point with band energies, 3 runs (20 atoms, 24 k-points): from 9 s (bands at 31 k-points) to 14 s (bands at 81 k-points) on 16 vCPUs (Intel Xeon), summing to 36 s.", "r²SCAN+SOC single point with band energies, 2 runs (20 atoms, 18 k-points): 13 s (with a search for the band edges over many further k-points) and 16 s (bands at 15 k-points) on 16 vCPUs (AMD EPYC).", "Together these used 25 vCPU-minutes."]}}